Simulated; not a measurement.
{"formula": "Mg4ZnO4(OH)2", "space_group": "P-3m1", "property": "spin–orbit splittings at the band edges", "method": {"name": "r²SCAN with spin–orbit coupling", "program": "dft", "known_error": "In our tests on 11 semiconductors with no atom heavier than tellurium, r²SCAN's split-off energies were typically 5% under the measured ones (in Carrier and Wei, arXiv:cond-mat/0403409), while its gaps are usually too narrow, and its spin splittings have had only one test against measurement (Sakano et al., arXiv:1205.3005)."}, "notes": ["The bands, and so the gap, were made self-consistent with spin–orbit coupling, with no atom moved.", "The crystal has an inversion, which with time reversal keeps every level twofold, so no band's spins are split.", "The remaining notes are on the crystal's structure and ground state.", "The gap in r²SCAN+rVV10 is typically 20 to 30% too narrow, by our tests."], "values": {"r²SCAN_gap_without_the_coupling_eV": 4.11, "r²SCAN_gap_with_the_coupling_eV": 4.1, "valence_top_at": "A", "conduction_bottom_at": "Γ", "valence_spin_splitting_meV": 0, "valence_spin_splitting_coefficient_α_eV_Å": 0, "conduction_spin_splitting_meV": 0, "conduction_spin_splitting_coefficient_α_eV_Å": 0}, "structure": {"cell": {"a": 3.012, "c": 14.555}, "sites": [["Mg", "2d", "1/3", "2/3", 0.1664], ["Mg", "2d", "1/3", "2/3", 0.6674], ["Zn", "1a", 0, 0, 0], ["O", "2c", 0, 0, 0.2493], ["O", "2d", "1/3", "2/3", 0.4054], ["O", "2d", "1/3", "2/3", 0.9146], ["H", "2d", "1/3", "2/3", 0.4712]], "relaxed_in": "r²SCAN+rVV10", "starting_structure": "a calculated one, made by putting other elements into a structure from the Materials Project or the Crystallography Open Database and relaxing it with the learned potential PET-OMat"}, "ground_state": {"method": "r²SCAN+rVV10", "program": "dft", "energy_above_hull_meV_per_atom": 27, "magnetic_order": "none"}, "notes_on_the_results": {"notes": ["Without the coupling, neither edge is a threefold level that lies clear of the other bands, so no split-off energy is given."]}, "run_times": {"this_property": ["r²SCAN single point, 2 runs (13 atoms): 7 s (128 k-points) and 10 s (432 k-points) on 4 vCPUs (Intel Xeon).", "r²SCAN single point with band energies, 2 runs (13 atoms, 128 k-points): 6 s (bands at 12 k-points) and 8 s (bands at 80 k-points) on 4 vCPUs (Intel Xeon).", "r²SCAN+SOC single point with band energies (13 atoms, 128 k-points, with a search for the band edges over many further k-points): 7 s on 16 vCPUs (Intel Xeon).", "Together these used 3.9 vCPU-minutes."]}}